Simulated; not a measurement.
{"step": "N2H4* → NH2NH* + H*", "covered_by": "I*, 7 in the cell, or 6.3 a nm²", "face": "Mo(321)", "about": "Part of a network of reactions for the thermal atomic layer deposition of Mo on itself. The slab was cut from the crystal at rev-vdW-DF2's lattice (a = 3.149 Å), and is 8.2 Å thick, with its lowest 45% of atoms held. It has narrow (110) terraces, between close-packed steps. In rev-vdW-DF2's tests of this slab with Cl, CO and an adatom, a finer k-mesh than the energies' moved an energy of adsorption by up to 0.02 eV (0.9%), a wider cell (where the site was the same) by 0.010 eV (0.5%), and more held layers by 0.007 eV (0.4%), where the percentages are of those energies' mean size.", "method": "Plane-wave PAW DFT in our DFT code. rev-vdW-DF2 made the structures and vibrations, from starts that learned potentials proposed, and r²SCAN+rVV10, optB88-vdW and RPBE are single points on those structures. optB88-vdW is close kin to rev-vdW-DF2, so their agreement shows little. RPBE has no dispersion, so it binds large fragments too weakly, to the slab and to each other. A star marks what is adsorbed. Energies are electronic, with no zero-point energy unless they say so. PET-MAD ran with D3 dispersion. The slab is Mo66, with its lowest 30 atoms held, in a cell of 1.11 nm² by 25 Å, with a dipole correction. Its k-mesh is 2×2 shifted for structures and 3×3 for energies, which are extrapolated from a Gaussian smearing of 0.2 eV. Each energy had a search for lower electronic states. rev-vdW-DF2's also tested for a magnet, and the other methods have spin only where it found one. In a bond or a structure the slab's atoms are marked (s) and the layer's (l), and z is from the slab's highest atom under the layer alone. Atoms count as bonded within 1.22 times the sum of their covalent radii plus 0.1 Å, and hollows of different stacking aren't told apart. Wavenumbers are with the slab held still, so by the reduced mass the stretch of a bond to one of its atoms is too low, by up to about half where that atom is much the lighter. The layer is held still too, so the stretch of a heavy atom's bond to one of its light atoms can be several times too low. The layer's copies are spectators, and whatever the equation names is added to them. Every structure has that same count, which stay whole on the slab but are arranged anew, and its energy is taken against the layer alone, as its own search arranged it, which needn't be the lowest way. What is added can squeeze the spectators into the rest of a small cell, which can cost more than on a wide face at this coverage. Only a metal atom that is added, bare or in a complex, may bond to spectators, and not if one of its ligands is their like. Any other bond to one counts as another species, and so as another step. Whether such a layer would form, or last at a process's temperature, isn't tested here. Each reactant and product is at its lowest found, in a cell of its own with the whole layer.", "the_layer_alone_in_rev-vdW-DF2": {"copies_by_their_bonds": {"I to 3 Mo": 3, "I to 2 Mo": 3, "I to 5 Mo": 1}}, "search": "The learned potential PET-MAD began 18 scans and 40 guesses with the bonds half made, tried tops in 96 further arrangements of the spectators, and refined the lowest. DFT tried 3 of its lowest paths, and a lower one may exist. Moves between sites, of the spectators too, are taken to be faster than the step.", "known_errors": ["Against 15 barriers of small molecules on Ru, Rh, Ir and NiAl, derived from measurements (three are those of functionals that match molecular beams, one of them RPBE), the mean absolute error was 0.41 eV (46% of the mean size) in rev-vdW-DF2, 0.50 (55%) in r²SCAN+rVV10, 0.35 (39%) in optB88-vdW and 0.16 (18%) in RPBE. On average rev-vdW-DF2 put the 7 from the gas 0.56 eV (77%) too low, the 5 splittings on the surface 0.29 eV (31%) too low and the 3 recombinations 0.28 eV (22%) too high. In rev-vdW-DF2, 29 differences between them of over 0.2 eV (0.87 on average) were 58% off, and 86% had the right sign. So rev-vdW-DF2 missed our pass mark (0.2 eV and 25%, with differences under 50% off and 85% right in sign). RPBE met it. Trends between faces are barely tested. No measured case had a halogen, a precursor or a large ligand, or was on Mo or a silicide.", "That check is of clean faces. Among spectators only two values were checked, water's binding among O on Ru and CO's barrier to burning among O on Rh (with 0.44 of a layer, against the measured 0.5), and the mean absolute error was 0.18 eV (20% of the mean size) in rev-vdW-DF2, 0.33 (37%) in r²SCAN+rVV10, 0.18 (21%) in optB88-vdW and 0.27 (30%) in RPBE. These are too few for a pass.", "A lower arrangement may exist. A fragment that is no step's reactant has seldom had such a start.", "Of 161 random states and tops on covered faces, a search twice as long from another seed found one lower by over 0.1 eV for 29 (18%), by 1.12 eV at most, and only a higher one for 25. It found one for 1 of the 2 that had none.", "In 14 random cases with no spin in the narrower cells, VASP's r²SCAN+rVV10 gave the saddles' heights over their two ends within 0.008 eV of this program's on average (1.0% of their mean size), and 0.04 eV at worst."], "outcome": "The top is a saddle that was converged on DFT's forces, with a negative curvature along its mode. DFT relaxations from its two sides gave the structures before and after it. Those could stop at 0.05 eV/Å, so either may be a shelf and no true minimum.", "top_above_the_reactants_eV": {"covered": {"rev-vdW-DF2": 0.62, "r²SCAN+rVV10": 0.54, "optB88-vdW": 0.79, "RPBE": 0.82, "range": "0.28 eV, 40% of their mean size (0.25 eV without RPBE)"}, "clean": {"rev-vdW-DF2": 0.6, "r²SCAN+rVV10": 0.65, "optB88-vdW": 0.66, "RPBE": 0.81}}, "top_above_the_free_molecule_eV": {"covered": {"rev-vdW-DF2": -0.78, "r²SCAN+rVV10": -1.0, "optB88-vdW": -0.68, "RPBE": 0.36, "range": "1.36 eV, 193% of their mean size (0.32 eV without RPBE)", "signs": "differ, but only by RPBE's"}, "clean": {"rev-vdW-DF2": -1.28, "r²SCAN+rVV10": -1.41, "optB88-vdW": -1.2, "RPBE": -0.33}}, "top_above_the_products_eV": {"covered": {"rev-vdW-DF2": 1.4, "r²SCAN+rVV10": 1.45, "optB88-vdW": 1.46, "RPBE": 1.37, "range": "0.09 eV, 6% of their mean size (0.06 eV without RPBE)"}, "clean": {"rev-vdW-DF2": 1.73, "r²SCAN+rVV10": 1.89, "optB88-vdW": 1.8, "RPBE": 1.84}}, "reaction_energy_eV": {"covered": {"rev-vdW-DF2": -0.79, "r²SCAN+rVV10": -0.91, "optB88-vdW": -0.67, "RPBE": -0.55, "range": "0.36 eV, 49% of their mean size (0.24 eV without RPBE)", "signs": "agree"}, "clean": {"rev-vdW-DF2": -1.14, "r²SCAN+rVV10": -1.24, "optB88-vdW": -1.15, "RPBE": -1.03}}, "rise_of_the_top_from_the_clean_face_eV": {"rev-vdW-DF2": 0.5, "r²SCAN+rVV10": 0.41, "optB88-vdW": 0.52, "RPBE": 0.68, "range": "0.27 eV, 51% of their mean size (0.11 eV without RPBE)", "signs": "agree"}, "rates": {"about": "By transition-state theory, at kT/h over the highest in free energy of the top and the two sides, with no tunnelling, diffusion or count of equivalent paths. Where two fragments meet, a constant is per site, and is to be multiplied by both coverages. The adsorbate's atoms vibrate harmonically on a rigid slab, with imaginary modes and those under 50 cm⁻¹ raised to that, which understates the entropy of what is loosely bound. They leave out the layer's own vibrations and the entropy of its arrangements.", "°C": [200, 300, 400], "forward": {"rev-vdW-DF2_zero_point_change_to_the_top_eV": -0.18, "rev-vdW-DF2_prefactor_over_the_top_at_300_°C_per_s": "4.2e+12", "log10_rate_constant_per_s": {"rev-vdW-DF2": [7.9, 8.7, 9.4], "r²SCAN+rVV10": [8.7, 9.4, 9.9], "optB88-vdW": [6.0, 7.2, 8.1], "RPBE": [5.7, 7.0, 7.8], "range": [3.0, 2.4, 2.1], "range_without_RPBE": [2.7, 2.2, 1.8]}}, "backward": {"rev-vdW-DF2_zero_point_change_to_the_top_eV": -0.05, "rev-vdW-DF2_prefactor_over_the_top_at_300_°C_per_s": "9.5e+12", "log10_rate_constant_per_s": {"rev-vdW-DF2": [-1.4, 1.1, 2.9], "r²SCAN+rVV10": [-1.9, 0.7, 2.6], "optB88-vdW": [-2.0, 0.7, 2.5], "RPBE": [-1.1, 1.4, 3.2], "range": [0.9, 0.7, 0.7], "range_without_RPBE": [0.6, 0.4, 0.4]}}, "from_the_gas": {"about": "Of an ideal gas that is trapped at every collision, and then either leaves or takes this step, on 15 sites a nm². It assumes a free way to where the path begins, which may be a ready hole in the layer, so the real chance may be orders of magnitude lower.", "collisions_per_site_and_s_at_10_Pa": [14000.0, 13000.0, 12000.0], "log10_chance_per_collision_if_the_way_in_is_free": {"rev-vdW-DF2": [0.0, 0.0, 0.0], "r²SCAN+rVV10": [0.0, 0.0, 0.0], "optB88-vdW": [0.0, 0.0, 0.0], "RPBE": [-7.7, -7.1, -6.7], "range": [7.7, 7.1, 6.7], "range_without_RPBE": [0.0, 0.0, 0.0]}}}, "in_rev-vdW-DF2": {"apart": {"N2H4*": "N to 1 Mo (×2)", "H*": "H to 2 Mo", "NH2NH*": "N to 2 Mo; N to 1 Mo"}, "along_the_path": {"before": {"eV_against_the_top_on_the_structures_mesh": -0.33, "parting_N1–H3_Å": 1.04, "bonded": "N to 1 Mo (×2)"}, "top": {"eV_against_the_top_on_the_structures_mesh": 0.0, "parting_N1–H3_Å": 1.28, "bonded": "N to 2 Mo; H to 1 Mo; N to 1 Mo"}, "after": {"eV_against_the_top_on_the_structures_mesh": -0.95, "parting_N1–H3_Å": 2.14, "bonded": "N to 2 Mo; H to 3 Mo; N to 1 Mo"}}, "at_the_top": {"bonds_to_the_slab_Å": {"N1–Mo(s)": [2.24, 2.42], "H3–Mo(s)": [1.98], "N4–Mo(s)": [2.25]}, "own_bonds_Å": {"N1–H2": 1.04, "N1–H3": 1.28, "N1–N4": 1.46, "N4–H5": 1.03, "N4–H6": 1.04}, "bader_charge_e": -0.29, "bader_charges_e": {"N1": -0.75, "H2": 0.37, "H3": 0.07, "N4": -0.75, "H5": 0.38, "H6": 0.38}, "work_function_eV": {"the_layer_alone": 4.52, "with_it": 4.18}, "wavenumbers_cm-1": "989i 192 239 331 374 443 597 732 876 1016 1094 1217 1283 1444 1531 3175 3184 3304", "to_the_nearest_spectators_Å": ["H6–I(l) 2.74", "N1–I(l) 3.27", "H6–I(l) 3.28"], "structure_Å": "N1 0.00 0.00 0.87; H2 -0.15 0.78 1.54; H3 0.97 0.49 0.20; N4 0.60 -1.15 1.54; H5 0.11 -1.28 2.43; H6 1.61 -0.96 1.71; Mo(s) 0.16 0.02 -1.55; Mo(s) -1.94 -0.68 -0.02; Mo(s) 0.24 -2.70 -0.06; I(l) 3.59 0.92 1.90; I(l) -2.77 -0.05 2.60; I(l) 4.19 -2.94 1.28"}}, "doubts": ["The barrier to getting through the layer from the gas has no estimate here, and may be what limits this step."], "run_times": ["a search for a fragment's layers with the learned potential PET-MAD (78 atoms): 1,413 s on 16 vCPUs (AMD EPYC).", "anneals by molecular dynamics, and relaxations with a learned potential, and not DFT (73 atoms): 92 s on one shared H100.", "relaxations with a learned potential, and not DFT (73 atoms): 1 s on one shared H100.", "rev-vdW-DF2 relaxation of a slab in our DFT code, 4 runs (73 atoms): 122 to 233 s each on 16 vCPUs (AMD EPYC).", "rev-vdW-DF2 single point on a slab in our DFT code, with a search for lower electronic states, 3 runs (73 to 79 atoms): 36 to 488 s each on 16 vCPUs (AMD EPYC, Intel Xeon).", "a search for a fragment's poses with the learned potential PET-MAD (72 atoms): 180 s on 16 vCPUs (AMD EPYC).", "a search for a step's saddles with the learned potential PET-MAD, 2 runs (72 to 79 atoms): 865 to 1,062 s each on 16 vCPUs (AMD EPYC, Intel Xeon).", "a search for a fragment's poses among spectators with the learned potential PET-MAD (79 atoms): 231 s on 16 vCPUs (Intel Xeon).", "rev-vdW-DF2 search for a saddle and its ends in our DFT code, with the learned potential PET-MAD choosing the steps (79 atoms): 927 s on 16 vCPUs (AMD EPYC).", "r²SCAN+rVV10 single point on a slab in our DFT code, with a search for lower electronic states, 2 runs (73 to 79 atoms): 166 to 234 s each on 16 vCPUs (AMD EPYC).", "optB88-vdW single point on a slab in our DFT code, with a search for lower electronic states, 2 runs (73 to 79 atoms): 66 to 87 s each on 16 vCPUs (AMD EPYC).", "RPBE single point on a slab in our DFT code, with a search for lower electronic states, 2 runs (73 to 79 atoms): 60 to 93 s each on 16 vCPUs (AMD EPYC, Intel Xeon).", "rev-vdW-DF2 force constants of an adsorbate by finite differences in our DFT code (79 atoms): 635 s on 16 vCPUs (AMD EPYC)."]}